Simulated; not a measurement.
{"formula": "CaNbO4", "space_group": "P-1", "property": "shifts of the vibrations at Γ with pressure", "method": {"name": "harmonic modes at Γ, from force constants by perturbation theory in r²SCAN, in cells with 2% less and more volume, with the shape and atoms relaxed", "program": "The DFT code, with our own scripts for the modes and their slopes", "known_error": "In our tests on 14 insulators without moments, half of 62 measured slopes, all under 10 cm⁻¹ per GPa, were met within 0.4, and nine in ten within 1.1."}, "notes": ["A Grüneisen parameter is −d ln ν/d ln V, and a slope is that times the frequency over the bulk modulus, both at zero pressure and 0 K.", "In our tests, two codes' Grüneisen parameters differed by up to 0.15 for lines above 170 cm⁻¹, and mostly by up to 0.4 for those from 90 to 150, and none under 90 was compared. For a line near 90 cm⁻¹ that pressure softens fast, they were −5.9 and −4.4.", "Polar modes are taken at their transverse frequencies.", "The cell's angles change too, so the axes' changes needn't add up to the volume's.", "The remaining notes are on the crystal's structure and ground state.", "In a wide-gap oxide of Ti, V, Nb, Ta, Mo or W, the gap in r²SCAN is typically 0 to 15% below the measured edge of absorption, by our tests."], "values": {"highest_mode_slope_cm-1_per_GPa": 7.2, "highest_mode_gruneisen_parameter": 0.64, "least_gruneisen_parameter_of_modes_from_50_cm-1": null, "modes": [{"frequency_cm-1": 123, "symmetry": "Ag", "allowed_in": "Raman", "gruneisen_parameter": 2.2, "slope_cm-1_per_GPa": 3.1, "kinetic_energy_and_motion": "O 49%, Nb 33%, Ca 19%"}, {"frequency_cm-1": 125, "symmetry": "Au", "allowed_in": "infrared", "gruneisen_parameter": -1.0, "slope_cm-1_per_GPa": -1.4, "kinetic_energy_and_motion": "O 95%; shifts O₂ groups"}, {"frequency_cm-1": 159, "symmetry": "Au", "allowed_in": "infrared", "gruneisen_parameter": -0.3, "slope_cm-1_per_GPa": -0.6, "kinetic_energy_and_motion": "O 79%, Ca 17%"}, {"frequency_cm-1": 169, "symmetry": "Ag", "allowed_in": "Raman", "gruneisen_parameter": 0.9, "slope_cm-1_per_GPa": 1.9, "kinetic_energy_and_motion": "Nb 48%, Ca 30%, O 22%"}, {"frequency_cm-1": 180, "symmetry": "Ag", "allowed_in": "Raman", "gruneisen_parameter": 1.81, "slope_cm-1_per_GPa": 3.8, "kinetic_energy_and_motion": "Ca 57%, O 23%, Nb 20%"}, {"frequency_cm-1": 184, "symmetry": "Au", "allowed_in": "infrared", "gruneisen_parameter": 1.03, "slope_cm-1_per_GPa": 2.2, "kinetic_energy_and_motion": "Ca 58%, O 24%, Nb 18%"}, {"frequency_cm-1": 191, "symmetry": "Ag", "allowed_in": "Raman", "gruneisen_parameter": 1.17, "slope_cm-1_per_GPa": 2.6, "kinetic_energy_and_motion": "Ca 63%, O 25%"}, {"frequency_cm-1": 222, "symmetry": "Ag", "allowed_in": "Raman", "gruneisen_parameter": null, "slope_cm-1_per_GPa": null, "kinetic_energy_and_motion": "O 87%; turns O₂ groups"}, {"frequency_cm-1": 222, "symmetry": "Au", "allowed_in": "infrared", "gruneisen_parameter": 2.22, "slope_cm-1_per_GPa": 5.7, "kinetic_energy_and_motion": "Ca 71%, Nb 17%"}, {"frequency_cm-1": 229, "symmetry": "Ag", "allowed_in": "Raman", "gruneisen_parameter": 1.6, "slope_cm-1_per_GPa": 4.2, "kinetic_energy_and_motion": "Ca 38%, Nb 36%, O 26%"}, {"frequency_cm-1": 241, "symmetry": "Au", "allowed_in": "infrared", "gruneisen_parameter": 1.29, "slope_cm-1_per_GPa": 3.6, "kinetic_energy_and_motion": "O 53%, Ca 28%, Nb 19%"}, {"frequency_cm-1": 246, "symmetry": "Ag", "allowed_in": "Raman", "gruneisen_parameter": 0.67, "slope_cm-1_per_GPa": 1.9, "kinetic_energy_and_motion": "O 76%, Ca 16%"}, {"frequency_cm-1": 275, "symmetry": "Au", "allowed_in": "infrared", "gruneisen_parameter": 2.71, "slope_cm-1_per_GPa": 8.6, "kinetic_energy_and_motion": "O 53%, Ca 45%"}, {"frequency_cm-1": 284, "symmetry": "Ag", "allowed_in": "Raman", "gruneisen_parameter": 0.64, "slope_cm-1_per_GPa": 2.1, "kinetic_energy_and_motion": "Ca 41%, Nb 31%, O 29%"}, {"frequency_cm-1": 319, "symmetry": "Ag", "allowed_in": "Raman", "gruneisen_parameter": 1.29, "slope_cm-1_per_GPa": 4.7, "kinetic_energy_and_motion": "O 76%"}, {"frequency_cm-1": 319, "symmetry": "Au", "allowed_in": "infrared", "gruneisen_parameter": 0.99, "slope_cm-1_per_GPa": 3.6, "kinetic_energy_and_motion": "O 69%, Nb 24%"}, {"frequency_cm-1": 331, "symmetry": "Ag", "allowed_in": "Raman", "gruneisen_parameter": 0.65, "slope_cm-1_per_GPa": 2.5, "kinetic_energy_and_motion": "O 47%, Nb 40%"}, {"frequency_cm-1": 352, "symmetry": "Au", "allowed_in": "infrared", "gruneisen_parameter": 0.86, "slope_cm-1_per_GPa": 3.5, "kinetic_energy_and_motion": "O 94%"}, {"frequency_cm-1": 355, "symmetry": "Au", "allowed_in": "infrared", "gruneisen_parameter": 0.33, "slope_cm-1_per_GPa": 1.3, "kinetic_energy_and_motion": "O 86%"}, {"frequency_cm-1": 388, "symmetry": "Ag", "allowed_in": "Raman", "gruneisen_parameter": 0.55, "slope_cm-1_per_GPa": 2.4, "kinetic_energy_and_motion": "O 70%, Nb 26%"}, {"frequency_cm-1": 418, "symmetry": "Au", "allowed_in": "infrared", "gruneisen_parameter": 1.03, "slope_cm-1_per_GPa": 4.9, "kinetic_energy_and_motion": "O 92%"}, {"frequency_cm-1": 461, "symmetry": "Ag", "allowed_in": "Raman", "gruneisen_parameter": 0.84, "slope_cm-1_per_GPa": 4.4, "kinetic_energy_and_motion": "O 97%"}, {"frequency_cm-1": 467, "symmetry": "Au", "allowed_in": "infrared", "gruneisen_parameter": 0.74, "slope_cm-1_per_GPa": 4.0, "kinetic_energy_and_motion": "O 91%"}, {"frequency_cm-1": 490, "symmetry": "Au", "allowed_in": "infrared", "gruneisen_parameter": 0.81, "slope_cm-1_per_GPa": 4.5, "kinetic_energy_and_motion": "O 95%; shifts O₂ groups"}, {"frequency_cm-1": 508, "symmetry": "Ag", "allowed_in": "Raman", "gruneisen_parameter": 0.84, "slope_cm-1_per_GPa": 4.9, "kinetic_energy_and_motion": "O 99%; stretches Nb–O"}, {"frequency_cm-1": 535, "symmetry": "Au", "allowed_in": "infrared", "gruneisen_parameter": 1.06, "slope_cm-1_per_GPa": 6.5, "kinetic_energy_and_motion": "O 74%, Nb 26%; stretches Nb–O"}, {"frequency_cm-1": 564, "symmetry": "Ag", "allowed_in": "Raman", "gruneisen_parameter": 0.47, "slope_cm-1_per_GPa": 3.0, "kinetic_energy_and_motion": "O 96%; turns O₂ groups"}, {"frequency_cm-1": 615, "symmetry": "Ag", "allowed_in": "Raman", "gruneisen_parameter": 0.78, "slope_cm-1_per_GPa": 5.5, "kinetic_energy_and_motion": "O 94%; stretches Nb–O"}, {"frequency_cm-1": 663, "symmetry": "Au", "allowed_in": "infrared", "gruneisen_parameter": 0.72, "slope_cm-1_per_GPa": 5.5, "kinetic_energy_and_motion": "O 90%; stretches Nb–O"}, {"frequency_cm-1": 664, "symmetry": "Ag", "allowed_in": "Raman", "gruneisen_parameter": 0.93, "slope_cm-1_per_GPa": 7.1, "kinetic_energy_and_motion": "O 93%; stretches Nb–O"}, {"frequency_cm-1": 792, "symmetry": "Au", "allowed_in": "infrared", "gruneisen_parameter": 0.39, "slope_cm-1_per_GPa": 3.5, "kinetic_energy_and_motion": "O 95%; stretches Nb–O"}, {"frequency_cm-1": 852, "symmetry": "Ag", "allowed_in": "Raman", "gruneisen_parameter": 0.24, "slope_cm-1_per_GPa": 2.3, "kinetic_energy_and_motion": "O 89%; stretches Nb–O"}, {"frequency_cm-1": 968, "symmetry": "Ag", "allowed_in": "Raman", "gruneisen_parameter": 0.64, "slope_cm-1_per_GPa": 7.2, "kinetic_energy_and_motion": "O 100%; stretches O–O"}], "bulk_modulus_GPa": 87, "percent_change_of_axes_for_1_percent_of_volume": {"a": 0.21, "b": 0.41, "c": -0.01}}, "structure": {"cell": {"a": 5.289, "b": 5.408, "c": 6.408, "alpha": 70.84, "beta": 78.31, "gamma": 83.44}, "sites": [["Ca", "2i", 0.2029, 0.4249, 0.235], ["Nb", "2i", 0.2723, 0.0827, 0.8496], ["O", "2i", 0.0158, 0.8058, 0.9269], ["O", "2i", 0.1766, 0.3476, 0.6175], ["O", "2i", 0.4873, 0.0544, 0.3848], ["O", "2i", 0.4966, 0.7532, 0.041]], "relaxed_in": "r²SCAN", "starting_structure": "a calculated one from the Alexandria database"}, "ground_state": {"method": "r²SCAN", "program": "dft", "energy_above_hull_meV_per_atom": 67, "magnetic_order": "none"}, "notes_on_the_results": {"notes": ["The line at 222 cm⁻¹ moves too unevenly on the two sides to have a single slope. Squeezing and stretching give Grüneisen parameters of 0.78 and 0.03. Any other figure for such a line is the mean of the two sides', and counts as no value.", "A separate calculation of its harmonic spectrum, by frozen waves, found no imaginary mode at its own wavevectors."]}, "run_times": {"this_property": ["r²SCAN relaxation in a fixed cell, 11 runs (12 atoms, 240 k-points): from 10 s (1 step) to 29 s (7 steps) on 16 vCPUs (AMD EPYC), summing to 4.1 min.", "r²SCAN DFPT Γ-point phonons with their ground state, 3 runs (12 atoms, 60 k-points): 23 to 32 s each on 16 vCPUs (Intel Xeon), summing to 83 s.", "Together these used 87 vCPU-minutes."]}}